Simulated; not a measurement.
{"formula": "Rb3NaPbO4", "space_group": "P2_1/c", "property": "Bader charges", "method": {"name": "r²SCAN, with Bader's analysis of the density", "program": "our DFT code", "known_error": "In our tests on over 100 crystals, our DFT code's and VASP's mean charges of an element differed by 0.01 e in the median, and by about 0.3 e at most, in perchlorates, where our DFT code's match a calculation with all the electrons."}, "notes": ["A Bader charge is not an oxidation state: in a salt it's usually smaller, and in an alloy it also counts how the atoms share the space.", "Our own script averages the atoms' charges, and gives any maximum of the density on a bond between two like atoms of a non-metal or metalloid to those atoms.", "The values leave out spin–orbit coupling.", "The remaining notes are on the crystal's structure and ground state.", "The gap in r²SCAN is typically 20 to 30% too narrow, by our tests."], "values": {"mean_charges_e": {"Rb": 0.82, "Na": 0.86, "Pb": 1.79, "O": -1.28}, "mean_basin_volumes_Å3": {"Rb": 27.1, "Na": 9.1, "Pb": 18.9, "O": 19.9}}, "structure": {"cell": {"a": 11.003, "b": 6.65, "c": 11.125, "beta": 111.82}, "sites": [["Rb", "4e", 0.0305, 0.1798, 0.1696], ["Rb", "4e", 0.3172, 0.6201, 0.892], ["Rb", "4e", 0.4578, 0.1097, 0.8137], ["Na", "4e", 0.1244, 0.6194, 0.1094], ["Pb", "4e", 0.2406, 0.1445, 0.9903], ["O", "4e", 0.1043, 0.1222, 0.4529], ["O", "4e", 0.2052, 0.0078, 0.8119], ["O", "4e", 0.2254, 0.5754, 0.6169], ["O", "4e", 0.4293, 0.2385, 0.5562]], "relaxed_in": "r²SCAN", "starting_structure": "a calculated one from the Materials Project"}, "ground_state": {"method": "r²SCAN", "program": "our DFT code", "energy_above_hull_meV_per_atom": 0, "magnetic_order": "none"}, "run_times": {"this_property": ["Our DFT code, r²SCAN single point with Bader charges (36 atoms, 54 k-points): 32 s on 16 vCPUs (AMD EPYC)."]}}